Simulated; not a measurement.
{"fragment": "SiH2Cl", "formula": "SiH2Cl", "covered_by": "C6H6*, 3 in the cell, or 1.8 a nm²", "abbreviations": {"C6H6": "benzene, C6H6"}, "face": "tetragonal MoSi₂(112)", "about": "Part of a network of reactions for the thermal atomic layer deposition of MoSi2 on itself. The slab was cut from the crystal at rev-vdW-DF2's lattice (a = 3.215, c = 7.867 Å), and is 8.3 Å thick, with its lowest 57% of atoms held and Si outermost. In rev-vdW-DF2 it had the lowest surface energy of 19 endings of 9 low-index faces that aren't polar, each in its smallest cell, at chemical potentials midway between those of the film's equilibria with its two neighbouring solids. In rev-vdW-DF2's tests of this slab with Cl, CO and an adatom, a finer k-mesh than the energies' moved an energy of adsorption by up to 0.02 eV (1.8%), a wider cell (where the site was the same) by 0.03 eV (2.3%), and more held layers by 0.09 eV (7.4%), where the percentages are of those energies' mean size. Its outer atoms shift off their symmetric places, in patterns that lie within 0.02 eV a cell of one another. The film is taken to be this form of the crystal, though it may grow in another, or be amorphous.", "method": "Plane-wave PAW DFT in our DFT code. rev-vdW-DF2 made the structures and vibrations, from starts that learned potentials proposed, and r²SCAN+rVV10, optB88-vdW and RPBE are single points on those structures. optB88-vdW is close kin to rev-vdW-DF2, so their agreement shows little. RPBE has no dispersion, so it binds large fragments too weakly, to the slab and to each other. A star marks what is adsorbed. Energies are electronic, with no zero-point energy unless they say so. PET-MAD ran with D3 dispersion. The slab is Mo32Si80, with its lowest 64 atoms held, in a cell of 1.65 nm² by 25 Å, with a dipole correction. Its k-mesh is 2×2 shifted for structures and 2×2 shifted for energies, which are extrapolated from a Gaussian smearing of 0.2 eV. Each energy had a search for lower electronic states. rev-vdW-DF2's also tested for a magnet, and the other methods have spin only where it found one. In a bond or a structure the slab's atoms are marked (s) and the layer's (l), and z is from the slab's highest atom under the layer alone. Atoms count as bonded within 1.22 times the sum of their covalent radii plus 0.1 Å, and hollows of different stacking aren't told apart. Wavenumbers are with the slab held still, so by the reduced mass the stretch of a bond to one of its atoms is too low, by up to about half where that atom is much the lighter. The layer is held still too, so the stretch of a heavy atom's bond to one of its light atoms can be several times too low. The layer's copies are spectators, and whatever the equation names is added to them. Every structure has that same count, which stay whole on the slab but are arranged anew, and its energy is taken against the layer alone, as its own search arranged it, which needn't be the lowest way. What is added can squeeze the spectators into the rest of a small cell, which can cost more than on a wide face at this coverage. Only a metal atom that is added, bare or in a complex, may bond to spectators, and not if one of its ligands is their like. Any other bond to one counts as another species, and so as another step. Whether such a layer would form, or last at a process's temperature, isn't tested here.", "the_layer_alone_in_rev-vdW-DF2": {"copies_by_their_bonds": {"C to 1 Si (×2)": 3}}, "known_errors": ["Against 9 binding energies of H, O and small molecules on Ru, Rh and Ir, derived from measurements, the mean absolute error was 0.33 eV (29% of the mean size) in rev-vdW-DF2, 0.49 (43%) in r²SCAN+rVV10, 0.33 (29%) in optB88-vdW and 0.29 (25%) in RPBE. In rev-vdW-DF2, all of them were too strong. RPBE's error is mostly that of NH₃ and two alkanes, which it binds too weakly or not at all. In rev-vdW-DF2, 7 differences between them of over 0.2 eV (0.61 on average) were 25% off, and 100% had the right sign. So rev-vdW-DF2 missed our pass mark (0.2 eV and 25%, with differences under 50% off and 85% right in sign). Trends between faces are barely tested. No measured case had a halogen, a precursor or a large ligand, or was on Mo or a compound.", "That check is of clean faces. Among spectators only two values were checked, water's binding among O on Ru and CO's barrier to burning among O on Rh (with 0.44 of a layer, against the measured 0.5), and the mean absolute error was 0.18 eV (20% of the mean size) in rev-vdW-DF2, 0.33 (37%) in r²SCAN+rVV10, 0.18 (21%) in optB88-vdW and 0.27 (30%) in RPBE. These are too few for a pass.", "A lower arrangement may exist. A fragment that is no step's reactant has seldom had such a start.", "Of 161 random states and tops on covered faces, a search twice as long from another seed found one lower by over 0.1 eV for 29 (18%), by 1.12 eV at most, and only a higher one for 25. It found one for 1 of the 2 that had none.", "In 14 random cases with no spin in the narrower cells, VASP's r²SCAN+rVV10 gave the saddles' heights over their two ends within 0.008 eV of this program's on average (1.0% of their mean size), and 0.04 eV at worst."], "search": "The learned potential PET-MAD relaxed 128 starts, and then 64 changes to the lowest. Some were set aside, as a spectator rose out of contact with the slab (40 starts); it broke up (14 starts); it bonded to a spectator (1 start). Another learned potential relaxed the lowest again. DFT relaxed 3 of the proposed structures.", "reaction": "SiH4(g) + HCl(g) → SiH2Cl* + 1.5 H2(g)", "its_energy_eV": {"covered": {"rev-vdW-DF2": -1.54, "r²SCAN+rVV10": -1.57, "optB88-vdW": -1.64, "RPBE": -0.85, "range": "0.79 eV, 56% of their mean size (0.10 eV without RPBE)", "signs": "agree"}, "clean": {"rev-vdW-DF2": -1.66, "r²SCAN+rVV10": -1.76, "optB88-vdW": -1.73, "RPBE": -1.16}}, "rise_from_the_clean_face_eV": {"rev-vdW-DF2": 0.12, "r²SCAN+rVV10": 0.19, "optB88-vdW": 0.09, "RPBE": 0.31, "range": "0.22 eV, 124% of their mean size (0.10 eV without RPBE)", "signs": "agree"}, "in_rev-vdW-DF2": {"bonded": "Si to 1 Si", "bonded_on_the_clean_face": "Si to 1 Si", "bonds_to_the_slab_Å": {"Si1–Si(s)": [2.36]}, "own_bonds_Å": {"Si1–H2": 1.5, "Si1–H3": 1.5, "Si1–Cl4": 2.1}, "bader_charge_e": -0.19, "bader_charges_e": {"Si1": 1.86, "H2": -0.65, "H3": -0.64, "Cl4": -0.76}, "work_function_eV": {"the_layer_alone": 4.27, "with_it": 4.47}, "wavenumbers_cm-1": "41 53 96 113 277 437 478 661 755 897 2091 2115", "to_the_nearest_spectators_Å": ["Si1–H(l) 2.79", "Si1–H(l) 2.88", "H2–H(l) 3.68"], "structure_Å": "Si1 0.00 0.00 2.27; H2 -0.99 0.69 3.16; H3 1.38 0.39 2.71; Cl4 -0.17 -2.05 2.71; Si(s) -0.37 0.31 -0.04; H(l) 0.69 2.70 2.40; H(l) -2.78 -0.73 2.33; H(l) -3.41 3.38 2.51"}, "notes": ["Some of the clean face's values are from a cell of another width."], "doubts": ["Some of these results are doubtful; see the notes after them."], "notes_on_the_results": {"doubts": ["In rev-vdW-DF2 1 of 5 starts of SiH2Cl* on the clean face didn't stay as they were. The lowest of those became SiHCl* + H*, 0.42 eV below the given state, which may be short-lived."]}, "run_times": ["a search for a fragment's layers with the learned potential PET-MAD (172 atoms): 1,796 s on 16 vCPUs (AMD EPYC).", "anneals by molecular dynamics, and relaxations with a learned potential, and not DFT (148 atoms): 67 s on one shared H100.", "relaxations with a learned potential, and not DFT, 2 runs (148 to 152 atoms): 3 s each on one shared H100.", "rev-vdW-DF2 relaxation of a slab in our DFT code, 7 runs (148 to 152 atoms): 180 to 809 s each on 16 vCPUs (AMD EPYC, Intel Xeon).", "rev-vdW-DF2 single point on a slab in our DFT code, with a search for lower electronic states, 3 runs (148 to 152 atoms): 31 to 517 s each on 16 vCPUs (AMD EPYC, Intel Xeon).", "a search for a fragment's poses with the learned potential PET-MAD (116 atoms): 339 s on 16 vCPUs (Intel Xeon).", "a search for a fragment's poses among spectators with the learned potential PET-MAD (152 atoms): 1,199 s on 16 vCPUs (AMD EPYC).", "r²SCAN+rVV10 single point on a slab in our DFT code, with a search for lower electronic states, 2 runs (148 to 152 atoms): 110 to 218 s each on 16 vCPUs (AMD EPYC, Intel Xeon).", "optB88-vdW single point on a slab in our DFT code, with a search for lower electronic states, 2 runs (148 to 152 atoms): 46 to 61 s each on 16 vCPUs (AMD EPYC, Intel Xeon).", "RPBE single point on a slab in our DFT code, with a search for lower electronic states, 2 runs (148 to 152 atoms): 46 to 72 s each on 16 vCPUs (AMD EPYC, Intel Xeon).", "rev-vdW-DF2 force constants of an adsorbate by finite differences in our DFT code (152 atoms): 486 s on 16 vCPUs (AMD EPYC)."]}